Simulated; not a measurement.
{"formula": "BaWO4", "space_group": "P2_1/c", "property": "point defect", "of": {"defect": "interstitial H"}, "method": {"name": "HSE06 supercell at one k-point, with the atoms held where r²SCAN left them after a search in PBEsol, and corrected for its size", "program": "VASP 6.6.1, with our DFT code for the band gap and the permittivities, and pydefect 0.10.1 for the correction", "known_error": "This sort of defect wasn't checked systematically, but donors' levels deeper than 0.1 eV were 0.3 eV from measured ones on average, and anion vacancies' 0.5 eV."}, "notes": ["Charges from +1 to −1 were calculated, in a supercell of 96 atoms whose images lie 10.4 Å apart. There, at one mean-value k-point, away from Γ, VASP relaxed eleven defect structures with PBEsol, and then, with r²SCAN, the best at each charge that the defect held. A relaxation stops, often at its first step in the second functional, once it is predicted to gain under 4 meV more in the first or 8 meV in the second, and that gain is counted. One that runs out of steps may have up to 50 meV left. The size correction (after Kumagai and Oba) uses a static permittivity of 13.5 to 18.4 by axis.", "Only its likeliest places were calculated, so a lower one may have been missed. Only the nearest neighbours are listed, so longer bonds may be left out.", "The remaining notes are on the crystal's structure and ground state.", "A real form can lie above another if it is made at high pressure or temperature. DFT can also misrank two forms, as r²SCAN puts rutile above anatase, and hcp Co above bcc.", "In a wide-gap oxide of Ti, V, Nb, Ta, Mo or W, the gap in r²SCAN is typically 0 to 15% below the measured edge of absorption, by our tests."], "caution": "Some of these results are doubtful; see the notes after them.", "structure": {"cell": {"a": 7.513, "b": 7.168, "c": 14.758, "beta": 116.23}, "sites": [["Ba", "4e", -0.0002, 0.1539, 0.1574], ["Ba", "4e", 0.4969, 0.5633, 0.8536], ["W", "4e", 0.0112, 0.1563, 0.4186], ["W", "4e", 0.4269, 0.5546, 0.5838], ["O", "4e", 0.1237, 0.0736, 0.5746], ["O", "4e", 0.1437, 0.7515, 0.7056], ["O", "4e", 0.1606, 0.1358, 0.974], ["O", "4e", 0.1779, 0.0232, 0.3875], ["O", "4e", 0.2235, 0.7264, 0.5465], ["O", "4e", 0.3797, 0.0856, 0.1718], ["O", "4e", 0.374, 0.1885, 0.83], ["O", "4e", 0.4223, 0.635, 0.4464]], "relaxed_in": "r²SCAN", "starting_structure": "a calculated one from the Materials Project"}, "values": {"host_band_gap_eV": 5.13, "stable_charges": [1, 0, -1], "transition_levels": [{"charges": "+1/0", "above_valence_band_eV": 3.93, "below_conduction_band_eV": 1.2}, {"charges": "0/-1", "above_valence_band_eV": 4.52, "below_conduction_band_eV": 0.61}]}, "ground_state": {"method": "r²SCAN", "program": "our DFT code", "energy_above_hull_meV_per_atom": 35, "magnetic_order": "none"}, "notes_on_the_results": {"notes": ["VASP then ran HSE06 on three of the defect's structures and on the perfect cell, with the atoms held. Those are the states that were stable in r²SCAN or might become so, and the hybrid hasn't tested any other charge. The valence-band top is the perfect cell's highest level, moved by r²SCAN's step from its k-point to the true top, and the gap of 5.1 eV is HSE06's by our DFT code. These values leave out spin–orbit coupling, which narrows the ground state's gap by 0.06 eV.", "As the Fermi level rises through the gap, the defect's charge goes from +1 to 0, then −1. (+1/0) lies 3.93 eV above the valence-band top and 1.20 eV below the conduction-band bottom. (0/−1) lies 4.52 eV above the valence-band top and 0.61 eV below the conduction-band bottom.", "Counting from the valence-band top, the study from r²SCAN's energies, in the same gap, has (+1/0) at 3.75 eV; (0/−1) unsettled at 4.51 eV. That study's energy at a charge of 0 isn't plain r²SCAN's, whose self-interaction tends to spread a carrier. The trapped electron's energy is taken from its orbital, as calculated in the same structure without that carrier.", "At a charge of +1, it has 1 O at 1.03 Å. At a charge of 0, with one unpaired electron and 75% of the atoms' spin on one W, it has 1 O at 0.99 Å. At a charge of −1, it has 1 W at 1.77 Å, 1 O at 2.15 Å and 2 Ba at 2.55 to 2.59 Å, and one O atom has moved 0.8 Å away from it.", "With self-interaction taken out, the study in r²SCAN traps an electron 1.39 eV from the conduction-band bottom, at a charge of 0. Methods can differ by half an eV or more on such a carrier, even on one structure.", "In the study in r²SCAN, the last electron at a charge of −1 is bound hardly more deeply, if at all, than one that traps itself in the perfect crystal, which gains 0.61 eV with its self-interaction avoided. So it may belong or pass to the host, and that charge may not be stable. In such a compound of W, HSE06's gap may be too wide as well as too narrow, and the levels' depths err with it.", "The remaining notes are on the crystal's structure and ground state.", "The crystal lies 35 meV per atom above another structure of this formula, one from the Materials Project in space group I4_1/a."]}, "run_times": {"this_property": ["Our DFT code, r²SCAN single point (48 atoms, 18 k-points): 12 s on 16 vCPUs (AMD EPYC).", "Our DFT code, HSE06 single point with band energies (48 atoms, 8 k-points, bands at 1 k-point): 2.3 min on 32 vCPUs (AMD EPYC).", "Our DFT code, r²SCAN single point with band energies (48 atoms, 32 k-points, bands at 4 k-points): 16 s on 16 vCPUs (AMD EPYC).", "Our DFT code, r²SCAN DFPT Γ-point phonons, permittivity and Born charges with their ground state (48 atoms, 18 k-points, further k-points of its own for the field's response): 4.6 min on 16 vCPUs (AMD EPYC).", "pydefect, finite-size charge corrections, 21 runs: 2 to 5 s each on 4 vCPUs, summing to 63 s.", "Its runs, timed or not, include those on the perfect crystal, and the semilocal search for the defect's structures."]}}